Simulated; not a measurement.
{"formula": "SrSe", "space_group": "Fm-3m", "property": "the thermal expansion, the Grüneisen parameter, and the volume and bulk modulus when warm", "method": {"name": "quasi-harmonic phonons, starting from the crystal as relaxed in r²SCAN+rVV10", "program": "The DFT code; the learned potential PET-OMAD; the learned potential PET-MAD; the learned potential PET-OMat", "settings": {"functional": "PBEsol", "axes": false}, "run_in": "PBEsol", "by_quantity": ["bulk modulus: PBEsol, Reuss's bound at 300 K, on the crystal relaxed again in that", "Grüneisen parameter, linear thermal expansion: PBEsol, quasi-harmonic to first order, at 300 K, on the crystal relaxed again in that", "heat capacity: PBEsol, quasi-harmonic to first order, at constant pressure, with the electrons' part, if any, at 300 K, on the crystal relaxed again in that", "mean linear thermal expansion: PBEsol, quasi-harmonic to first order, on the crystal relaxed again in that"], "in_general": "Phonons at a few wavevectors are calculated with the crystal pulled and pushed, after relaxing it in the chosen functional. Grüneisen's relation gives the expansion, at the volume of 0 K. Further anharmonicity and magnetic disorder are left out. For 50 simple crystals at 300 K, PBEsol and r²SCAN were typically 5–10% off measurement, and one time in ten a quarter off (Adachi, 2009; Corruccini and Gniewek, 1961; others). The DFT code gives the forces and stresses. Our own scripts take the compliance and the phonons by finite differences, and sum over the modes. Learned potentials, on structures that they relaxed, usually guide the choice of wavevectors and swelling.", "caveats": ["Learned potentials only chose its wavevectors and screened its stability.", "Here the full approximation takes each frequency as a straight line in the strain. In our test on seven cubic crystals, a fifth to a third of its rise over the first-order value came from that simplification.", "This first-order formula was chosen here over the full quasi-harmonic one because it matched measured expansions better, and this crystal may have been among those compared."]}, "caution": "Some of these results are doubtful; see the notes after them.", "structure": {"cell": {"a": 6.242}, "sites": [["Sr", "4a", 0, 0, 0], ["Se", "4b", 0.5, 0.5, 0.5]], "relaxed_in": "r²SCAN+rVV10", "starting_structure": "a measured one from the Crystallography Open Database"}, "values": {"mean_linear_thermal_expansion_at_300_K_by_PBEsol_in_10⁻⁶/K": 14.4, "mean_linear_thermal_expansion_from_300_to_1000_K_by_PBEsol_in_10⁻⁶/K": 14.7, "mean_Grüneisen_parameter_at_300_K_by_PBEsol": 1.43, "thermal_pressure_coefficient_at_300_K_by_PBEsol_in_MPa/K": 1.93, "Reuss_bulk_modulus_at_300_K_by_PBEsol_in_GPa": "43.2 (and 45.5 at 0 K without vibrations)", "heat_capacity_at_constant_pressure_at_300_K_by_PBEsol_in_J/(K·mol_of_atoms)": 24.7, "volume_at_300_K_with_vibrations_by_PBEsol_in_Å³_per_atom": "30.17 (and 29.76 without them)", "mean_linear_thermal_expansion_at_300_K_in_the_full_quasi-harmonic_approximation_by_PBEsol_in_10⁻⁶/K": 15.6, "share_of_the_positive_part_of_the_expansion_at_300_K_that_modes_with_a_negative_Grüneisen_parameter_cancel_by_PBEsol_in_%": 1}, "notes_on_the_results": {"notes": ["Thermal expansion, quasi-harmonic to first order, in the DFT code with PBEsol, after relaxing the crystal again in that method, to 29.76 Å³ per atom. The phonons are frozen waves at 5 special wavevectors, in supercells of up to 8 atoms, with the crystal pulled and pushed by up to 0.8%. The wavevectors were chosen by the learned potentials PET-OMAD and PET-MAD, which give 15.0 and 14.1 × 10⁻⁶/K for the mean coefficient, on structures that the potentials relaxed and DFT didn't. In our tests such a set typically missed a denser one's mean coefficient by 1%, and one time in ten by 4%.", "At 300 K the mean linear coefficient is 14.4 × 10⁻⁶/K. The mean coefficient is 11.3 at 100 K, 13.8 at 200 K, 14.6 at 400 K, 14.7 at 500 K, 14.8 at 700 K and 14.8 at 1000 K, and averages 14.7 from 300 to 1000 K. By 1300 K its mean length has changed by over 1.7%, beyond which this first-order theory isn't trusted. At face value, and if the crystal stays solid, it gives 14.8 at 1300 K. The modes and the stiffness are kept as at 0 K, so a real crystal's coefficient usually rises further when hot.", "At 300 K the coefficient is the mean Grüneisen parameter, 1.43, times the heat capacity, 1.35 J/(K cm³), over three times the bulk modulus, 44.8 GPa by Reuss's bound, all at the volume that zero-point motion gives at 0 K. The first two multiply to the thermal pressure coefficient, by which the pressure rises at fixed volume: 1.93 MPa/K. The full quasi-harmonic approximation, which lets the crystal soften as it swells, gives 15.6 × 10⁻⁶/K, and in insulators tends to overshoot. Here the full approximation takes each frequency as a straight line in the strain. In our test on seven cubic crystals, a fifth to a third of its rise over the first-order value came from that simplification.", "The lowest third of the modes, at 79 cm⁻¹ on average and with 60% of their kinetic energy on Sr, have a Grüneisen parameter of 0.76, and add 2.6 × 10⁻⁶/K to the mean coefficient. For the middle third (121 cm⁻¹, 60% on Se) those are 1.73 and 5.8, and for the highest (150 cm⁻¹, 51% on Se) 1.83 and 6.0. In our test, a finer set of wavevectors typically moved such a parameter by under 0.1, but by up to 0.4, and a frequency by up to 6%. Modes with a negative Grüneisen parameter cancel 1% of what the rest adds.", "Zero-point motion changes the static crystal's volume by +0.40%, and warming to 300 K by a further +0.98%, which makes 30.17 Å³ per atom. That takes the bulk modulus from the static crystal's 45.5 GPa to 43.2. The heat capacity at 300 K is 24.3 J/(K·mol of atoms) at constant volume, and 24.7 at constant pressure.", "The calculated modes' frequencies follow, in cm⁻¹ at the volume of 0 K, with each one's Grüneisen parameter under an even pressure in brackets. At q = (1/4, 1/4, 1/4), which stands for 12.5% of the zone: 2 × 62 (1.90), 88 (1.13), 2 × 131 (2.06), 190 (1.11). At q = (1/2, 0, 0), which stands for 12.5% of the zone: 2 × 49 (−0.26), 110 (2.28), 2 × 139 (2.23), 160 (0.90). At q = (3/4, 1/4, 1/4), which stands for 37.5% of the zone: 80 (0.98), 96 (0.98), 111 (0.78), 131 (2.24), 140 (2.13), 153 (1.65). At q = (1/2, 1/2, 0), which stands for 25.0% of the zone: 74 (−0.15), 99 (2.32), 116 (1.70), 127 (1.63), 143 (2.30), 158 (1.02). At W, which stands for 12.5% of the zone: 2 × 89 (−0.08), 120 (1.71), 125 (1.51), 2 × 145 (2.36). Here q is in the reciprocal axes of the conventional cell.", "In DFT the crystal is stable at the wavevectors that were calculated, near the volume that zero-point motion gives it, and hasn't been tested elsewhere. It is stable throughout the zone in the learned potentials PET-OMAD, PET-MAD and PET-OMat, on structures that the potentials relaxed and DFT didn't. Left out are defects, melting and other changes of phase, and any anharmonicity beyond the modes' shift with strain."], "on_the_method": {"caveats": ["The wavevectors were chosen by the learned potentials PET-OMAD and PET-MAD, which give 15.0 and 14.1 × 10⁻⁶/K for the mean coefficient, on structures that the potentials relaxed and DFT didn't. In our tests such a set typically missed a denser one's mean coefficient by 1%, and one time in ten by 4%.", "For the middle third (121 cm⁻¹, 60% on Se) those are 1.73 and 5.8, and for the highest (150 cm⁻¹, 51% on Se) 1.83 and 6.0. In our test, a finer set of wavevectors typically moved such a parameter by under 0.1, but by up to 0.4, and a frequency by up to 6%."]}}, "run_times": {"this_calculation": ["PBEsol single point, 20 runs: from 1 s (2 atoms, 5×5×5 k-mesh) to 45 s (8 atoms, 112 k-points, 528 eV cutoff) on 4 vCPUs, summing to 3.7 min.", "PBEsol relaxation (2 atoms, 5×5×5 k-mesh, 4 steps): 8 s on 4 vCPUs (Intel Xeon).", "The learned potential PET-OMAD, relaxation, and quasi-harmonic phonons in supercells (2-atom unit cell): 29 s on 4 vCPUs (AMD EPYC).", "The learned potential PET-MAD, relaxation, and quasi-harmonic phonons in supercells (2-atom unit cell): 31 s on 4 vCPUs (AMD EPYC).", "The learned potential PET-OMat, relaxation, and quasi-harmonic phonons in supercells (2-atom unit cell): 29 s on 4 vCPUs (AMD EPYC).", "Together these used 21 vCPU-minutes."]}}